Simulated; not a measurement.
{"formula": "BaPt3P2", "space_group": "C2/m", "property": "elastic stiffness", "method": {"name": "r²SCAN, from the stresses under strains of about 2% with the atoms relaxed, at 0 K", "program": "dft", "known_error": "In our tests of r²SCAN on semiconductors and insulators without moments, the bulk modulus was typically 6% from the measured one (167 crystals), and the shear modulus 4%, mostly too high (57). The strained cells have tetrahedra with Blöchl's correction."}, "notes": ["The constants are the independent ones, in Voigt's notation, with x along a and y in the plane of a and b.", "The first three moduli are a polycrystal's, as Hill's means of Reuss's and Voigt's bounds, and they give the sound speeds and the Debye temperature. The hydrostatic bulk modulus is a single crystal's, in the limit of zero pressure. The minimum conductivity is Cahill's estimate of what vibrations alone would carry in the same solid fully disordered, at high temperature, and isn't the crystal's.", "An elastically stable crystal can still have unstable vibrations.", "The values leave out spin–orbit coupling.", "The remaining notes are on the crystal's structure and ground state.", "The ground state's two gaps alone don't show whether spin–orbit coupling has inverted the bands."], "caution": "Some of these results are doubtful; see the notes after them.", "structure": {"cell": {"a": 12.245, "b": 4.625, "c": 4.607, "beta": 111.21}, "sites": [["Ba", "2a", 0, 0, 0], ["Pt", "2d", 0, 0.5, 0.5], ["Pt", "4i", 0.2435, 0, 0.6759], ["P", "4i", 0.2997, 0, 0.2249]], "relaxed_in": "r²SCAN", "starting_structure": "a calculated one from the Alexandria database"}, "values": {"bulk_modulus_GPa": 113, "shear_modulus_GPa": 31.3, "young_modulus_GPa": 86.0, "poisson_ratio": 0.37, "elastically_stable": true, "elastic_constants_GPa": {"C11": 141, "C12": 57.6, "C13": 99.8, "C22": 212, "C23": 110, "C33": 219, "C44": 63.1, "C55": 58.4, "C66": 17.5, "C15": 37.2, "C25": -20.9, "C35": -32.2, "C46": -27.3}, "density_g_per_cm3": 10.7, "hydrostatic_bulk_modulus_GPa": 104, "bulk_modulus_bounds_GPa": [104, 123], "shear_modulus_bounds_GPa": [14.6, 48.1], "universal_anisotropy_index": 12, "bulk_over_shear_modulus": 3.62, "young_moduli_along_x_y_z_GPa": [44.0, 153, 73.3], "linear_compressibilities_along_x_y_z_per_TPa": [8.26, 2.63, -1.25], "longitudinal_sound_speed_km_per_s": 3.81, "transverse_sound_speed_km_per_s": 1.71, "mean_sound_speed_km_per_s": 1.93, "debye_temperature_K": 211, "minimum_lattice_thermal_conductivity_W_per_m_K": 0.54}, "ground_state": {"method": "r²SCAN", "program": "dft", "energy_above_hull_meV_per_atom": 0, "magnetic_order": "none"}, "notes_on_the_results": {"notes": ["The crystal is so anisotropic that its polycrystal's shear modulus, and what follows from that, is only a rough guide.", "The remaining notes are on the crystal's structure and ground state.", "In r²SCAN, a gap as narrow as this crystal's is often half the real one, or less."]}, "run_times": {"this_property": ["r²SCAN relaxation in a fixed cell for the elastic constants, 8 runs (6 atoms, 15×15×15 k-mesh): from 29 s (4 steps) to 69 s (5 steps) on 16 vCPUs (AMD EPYC), summing to 5.9 min."]}}